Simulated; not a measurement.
{"series": "Core levels after adsorption of HF on hydroxylated Al₂O₃", "what_changes": "its form and face", "about": "These values are gathered from the members' own records, and the series may have further members that aren't given here. A pair of members is compared in the methods that have both. The methods disagree on it if two put it in opposite orders, each by more than any stated margin, and it's otherwise too close to tell if one is within that margin. Signs are counted likewise. A percentage is null where the mean size is within the margin. Agreement between methods doesn't show that they're right.", "quantities": [{"quantity": "F 1s binding energy from the clean face's vacuum level, in eV", "methods_and_checks": ["Plane-wave PAW DFT in VASP 6.6.1, as the difference of total energies with and without a core hole, corrected on a surface for the hole's periodic images. Each functional takes the same structure, which r²SCAN+rVV10 in our DFT code relaxed, mostly from a learned potential's proposal. Each element's binding energies are tied to one measured line, so the functionals' agreement on their size shows little, and it's their changes between members that test them. The runs have a frozen core, and on our test molecules r²SCAN's 2p shifts of Al, Si, P and S were on average 6 to 7% larger than all-electron PySCF's, by up to 0.6 eV, and some metals' were off by as large a share or more. A small shift whose initial- and final-state parts nearly cancel can be off by a larger one. A member with unlike atoms of an element gives the sort that its note names. Unless the quantity names an element, that atom can be of another element from one member to the next, as the one that binds comes first. Outside metals each face has its own zero, its vacuum level, so a change of binding energy between faces includes that of their potentials, and spectra wouldn't show it as it stands. Members can differ in their site and coverage, and their own records have the known errors."], "members": [{"member": "hydroxylated α-Al₂O₃(0001), with 15.3 bridging OH per nm²", "note": "1s of F in HF (which has no bond to the surface), bonded to H; its sort is unchecked against measurements", "r²SCAN": 689.75, "HSE06": 689.67, "PBEsol": 689.73}, {"member": "amorphous Al₂O₃ with 7.2 OH per nm²", "note": "1s of F in HF (which has no bond to the surface), bonded to H; its sort is unchecked against measurements", "r²SCAN": 690.38, "HSE06": 690.31, "PBEsol": 690.38}], "agreement": {"margin": 0.1, "all methods": {"on_each_member's_sign": {"agree": 2, "disagree": 0}, "on_each_pair's_order": {"agree": 1, "disagree": 0}}, "HSE06 against r²SCAN": {"on_each_member's_sign": {"agree": 2, "disagree": 0}, "on_each_pair's_order": {"agree": 1, "disagree": 0}, "mean_difference": -0.075, "mean_absolute_difference_as_percent_of_the_mean_size": 0.0, "mean_absolute_difference_in_changes_between_members_as_percent_of_their_mean_size": 1.6}, "PBEsol against r²SCAN": {"on_each_member's_sign": {"agree": 2, "disagree": 0}, "on_each_pair's_order": {"agree": 1, "disagree": 0}, "mean_difference": -0.01, "mean_absolute_difference_as_percent_of_the_mean_size": 0.0, "mean_absolute_difference_in_changes_between_members_as_percent_of_their_mean_size": 3.2}}}, {"quantity": "shift from free HF's F bonded to H, in eV", "methods_and_checks": ["Plane-wave PAW DFT in VASP 6.6.1, as the difference of total energies with and without a core hole, corrected on a surface for the hole's periodic images. Each functional takes the same structure, which r²SCAN+rVV10 in our DFT code relaxed, mostly from a learned potential's proposal. Each element's binding energies are tied to one measured line, so the functionals' agreement on their size shows little, and it's their changes between members that test them. The runs have a frozen core, and on our test molecules r²SCAN's 2p shifts of Al, Si, P and S were on average 6 to 7% larger than all-electron PySCF's, by up to 0.6 eV, and some metals' were off by as large a share or more. A small shift whose initial- and final-state parts nearly cancel can be off by a larger one. A member with unlike atoms of an element gives the sort that its note names. Unless the quantity names an element, that atom can be of another element from one member to the next, as the one that binds comes first. Outside metals each face has its own zero, its vacuum level, so a change of binding energy between faces includes that of their potentials, and spectra wouldn't show it as it stands. Members can differ in their site and coverage, and their own records have the known errors."], "members": [{"member": "hydroxylated α-Al₂O₃(0001), with 15.3 bridging OH per nm²", "note": "1s of F in HF (which has no bond to the surface), bonded to H; counted from free HF's F bonded to H; its sort is unchecked against measurements", "r²SCAN": -4.56, "HSE06": -4.64, "PBEsol": -4.58}, {"member": "amorphous Al₂O₃ with 7.2 OH per nm²", "note": "1s of F in HF (which has no bond to the surface), bonded to H; counted from free HF's F bonded to H; its sort is unchecked against measurements", "r²SCAN": -3.92, "HSE06": -4.0, "PBEsol": -3.93}], "agreement": {"margin": 0.1, "all methods": {"on_each_member's_sign": {"agree": 2, "disagree": 0}, "on_each_pair's_order": {"agree": 1, "disagree": 0}}, "HSE06 against r²SCAN": {"on_each_member's_sign": {"agree": 2, "disagree": 0}, "on_each_pair's_order": {"agree": 1, "disagree": 0}, "mean_difference": -0.08, "mean_absolute_difference_as_percent_of_the_mean_size": 1.9, "mean_absolute_difference_in_changes_between_members_as_percent_of_their_mean_size": 0.0}, "PBEsol against r²SCAN": {"on_each_member's_sign": {"agree": 2, "disagree": 0}, "on_each_pair's_order": {"agree": 1, "disagree": 0}, "mean_difference": -0.015, "mean_absolute_difference_as_percent_of_the_mean_size": 0.4, "mean_absolute_difference_in_changes_between_members_as_percent_of_their_mean_size": 1.6}}}]}